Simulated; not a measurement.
{"formula": "La5RuAg2", "space_group": "Pbam", "property": "Bader charges", "method": {"name": "r²SCAN, with Bader's analysis of the density", "program": "our DFT code", "known_error": "In our tests on over 100 crystals, our DFT code's and VASP's mean charges of an element differed by 0.01 e in the median, and by about 0.3 e at most, in perchlorates, where our DFT code's match a calculation with all the electrons."}, "notes": ["Sites are numbered by element in the order of the structure's list, and are given only where an element's atoms differ by 0.05 e or more.", "A Bader charge is not an oxidation state: in a salt it's usually smaller, and in an alloy it also counts how the atoms share the space.", "Our own script averages the atoms' charges, and gives any maximum of the density on a bond between two like atoms of a non-metal or metalloid to those atoms.", "Electrons between the atoms, as in an electride, count as an atom's unless the density has a maximum there."], "values": {"mean_charges_e": {"La": 1.03, "Ru": -2.05, "Ag": -1.56}, "charges_of_unlike_sites_e": {"La1": 0.93, "La2": 1.06, "La3": 1.05}, "mean_basin_volumes_Å3": {"La": 27.3, "Ru": 33.2, "Ag": 34.6}}, "structure": {"cell": {"a": 8.089, "b": 12.004, "c": 4.922}, "sites": [["La", "2a", 0, 0, 0], ["La", "4g", 0.1429, 0.3033, 0], ["La", "4h", 0.1857, 0.5769, 0.5], ["Ru", "2c", 0, 0.5, 0], ["Ag", "4h", 0.0785, 0.8372, 0.5]], "relaxed_in": "r²SCAN", "starting_structure": "a calculated one from the Alexandria database"}, "ground_state": {"method": "r²SCAN", "program": "our DFT code", "energy_above_hull_meV_per_atom": 9, "magnetic_order": "none"}, "run_times": {"this_property": ["Our DFT code, r²SCAN single point with Bader charges (16 atoms, 192 k-points): 30 s on 16 vCPUs (AMD EPYC)."]}}